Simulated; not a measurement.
{"formula": "ScPt2Sn", "space_group": "Cmcm", "property": "Bader charges", "method": {"name": "r²SCAN, with Bader's analysis of the density", "program": "our DFT code", "known_error": "In our tests on over 100 crystals, our DFT code's and VASP's mean charges of an element differed by 0.01 e in the median, and by about 0.3 e at most, in perchlorates, where our DFT code's match a calculation with all the electrons."}, "notes": ["A Bader charge is not an oxidation state: in a salt it's usually smaller, and in an alloy it also counts how the atoms share the space.", "Our own script averages the atoms' charges, and gives any maximum of the density on a bond between two like atoms of a non-metal or metalloid to those atoms.", "Electrons between the atoms, as in an electride, count as an atom's unless the density has a maximum there.", "The values leave out spin–orbit coupling."], "caution": "The crystal's structure or ground state is in some doubt; see the notes after the results.", "structure": {"cell": {"a": 3.451, "b": 12.054, "c": 7.149}, "sites": [["Sc", "4c", 0, 0.0253, 0.25], ["Pt", "8f", 0, 0.3866, 0.0498], ["Sn", "4c", 0, 0.7532, 0.25]], "relaxed_in": "r²SCAN", "starting_structure": "a calculated one from the Alexandria database"}, "values": {"mean_charges_e": {"Sc": 1.71, "Pt": -1.19, "Sn": 0.66}, "mean_basin_volumes_Å3": {"Sc": 10.3, "Pt": 22.9, "Sn": 18.2}}, "ground_state": {"method": "r²SCAN", "program": "our DFT code", "energy_above_hull_meV_per_atom": 34, "magnetic_order": "none"}, "repeats": [{"of": "Bader's analysis", "report": ["The program critic2 divided VASP's r²SCAN density of our DFT code's structure among the atoms by Bader's method.", "Bader charges, in e, as each element's mean: Sc +1.69, Pt −1.18 and Sn +0.67."]}], "notes_on_the_results": {"notes": ["The remaining notes are on the crystal's structure and ground state.", "Another structure of this formula, one built by analogy with a form of YPt₂Sn, in space group P6_3/mmc, lies 19 meV per atom below the crystal."]}, "run_times": {"this_property": ["Our DFT code, r²SCAN single point with Bader charges (8 atoms, 600 k-points): 30 s on 4 vCPUs (AMD EPYC)."]}}